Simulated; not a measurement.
{"formula": "SiC", "space_group": "F-43m", "property": "a first look at the phonon spectrum and its stability", "method": {"name": "harmonic phonons in a learned potential, starting from the crystal as relaxed in r²SCAN", "program": "the learned potential PET-OMAD", "settings": {"potential": "PET-OMAD"}, "run_in": "PET-OMAD", "by_quantity": ["standard entropy: PET-OMAD, harmonic, on a structure that the potential relaxed and DFT didn't, at 298 K", "heat capacity: PET-OMAD, harmonic, at constant volume, on a structure that the potential relaxed and DFT didn't, at 298 K", "highest phonon at Γ without LO–TO splitting: PET-OMAD, harmonic, on a structure that the potential relaxed and DFT didn't"], "in_general": "The potential, and not DFT, relaxes the crystal. Force constants come from moving each atom in a supercell. A potential has no electric fields or spins, so the LO–TO splitting is missing. In PET-MAD, 14 of 217 non-magnetic crystals known at room temperature have imaginary modes, and nine in ten of the stable ones' entropies lie within 8% of measured ones (CRC Handbook; Robie and Hemingway, 1995). The potential gives the forces, and no DFT is run. Our own scripts relax the crystal, and find the force constants and frequencies at the calculated wavevectors. phonopy interpolates, and the scripts sum over its modes."}, "notes": ["Dispersion: every mode's frequency in cm⁻¹ along three lines from Γ, in the reciprocal axes of the conventional cell, up to the wave that doubles the primitive cell. A point with * is interpolated."], "values": {"has_no_imaginary_phonon_by_a_learned_potential": true, "lowest_optical_phonon_at_Γ_(negative_if_imaginary)_by_a_learned_potential_in_cm⁻¹": 782, "highest_phonon_at_Γ_without_the_LO_shift_by_a_learned_potential_in_cm⁻¹": 782, "lowest_phonon_among_the_waves_that_double_the_cell_(negative_if_imaginary)_by_a_learned_potential_in_cm⁻¹": 251, "most_imaginary_phonon_(negative_or_0_if_there_is_none)_by_a_learned_potential_in_cm⁻¹": 0, "top_of_the_phonon_spectrum_by_a_learned_potential_in_cm⁻¹": 917, "mean_phonon_frequency_by_a_learned_potential_in_cm⁻¹": 585, "ratio_of_the_lowest_phonon_gap's_upper_edge_to_its_lower_(1_if_there_is_no_gap)_by_a_learned_potential": 1.17, "zero-point_energy_by_a_learned_potential_in_meV_per_atom": 108.7, "vibrational_entropy_at_298_K_by_a_learned_potential_in_J/(K·mol_of_atoms)": 8.7, "harmonic_heat_capacity_at_298_K_by_a_learned_potential_in_J/(K·mol_of_atoms)": 13.6}, "structure": {"cell": {"a": 4.356}, "sites": [["Si", "4a", 0, 0, 0], ["C", "4c", 0.25, 0.25, 0.25]], "relaxed_in": "r²SCAN", "starting_structure": "a measured one from the Crystallography Open Database"}, "notes_on_the_results": {"notes": ["Harmonic phonons in the learned potential PET-OMAD, which learned PBEsol, from moving each atom in a supercell at least 15 Å across. The potential itself relaxed the crystal, to 10.33 Å³ per atom, and every value here is for that structure, which DFT didn't relax. The potential has no electric fields, so a polar insulator's LO–TO splitting is missing, and the top of its spectrum may be too low.", "Stability: no mode is imaginary at the wavevectors that were calculated, and the interpolation finds none between them, though it can miss a weak instability to a uniform strain.", "At Γ the optical modes are at 782 (×3) cm⁻¹. The whole spectrum's top is 917 cm⁻¹.", "On the zone's boundary, where a wave doubles the cell, the lowest mode at each point is 251 cm⁻¹ at L and 355 cm⁻¹ at X. The softest has 74% of its kinetic energy on Si and 26% on C, and moves the atoms mostly across the wavevector. Si moves furthest.", "Branches, with each element's share of their kinetic energy: 3 from 0 to 622 cm⁻¹ (83% Si, 17% C); 3 from 728 to 917 cm⁻¹ (83% C, 17% Si). The gap between them is 106 cm⁻¹ wide, and the frequency of its upper edge is 1.17 times that of its lower edge.", "The mean frequency is 585 cm⁻¹. By element it is 454 for Si and 715 for C. At 298 K the root-mean-square displacement along one axis is 0.051 Å for Si and 0.056 Å for C.", "The zero-point energy is 108.7 meV per atom, and the vibrational free energy, with it, is 99 meV per atom at 298 K, 52 at 600 K and −60 at 1000 K. At 298 K the entropy is 8.7 and the heat capacity at constant volume 13.6 J/(K·mol of atoms), which is 55% of 3R. These leave out anharmonicity, thermal expansion and any part of the electrons or spins.", "Along (ζ, 0, 0), ζ = 0: 0 (×3), 782 (×3); ζ = 1/4*: 161 (×2), 199, 783 (×2), 865; ζ = 1/2: 264 (×2), 394, 767 (×2), 899; ζ = 3/4*: 330 (×2), 548, 759 (×2), 851; ζ = 1: 355 (×2), 622, 754 (×2), 814.", "Along (ζ, ζ, 0), ζ = 0: as above; ζ = 1/4: 158, 216, 299, 771, 777, 910; ζ = 1/2: 278, 387, 475, 756, 774, 860; ζ = 3/4: 339, 440, 557, 744, 753, 838; ζ = 1: 355 (×2), 622, 754 (×2), 814.", "Along (ζ, ζ, ζ), ζ = 0: as above; ζ = 1/8*: 116 (×2), 205, 781 (×2), 859; ζ = 1/4*: 192 (×2), 382, 776 (×2), 904; ζ = 3/8*: 234 (×2), 535, 768 (×2), 849; ζ = 1/2: 251 (×2), 594, 763 (×2), 827."]}, "run_times": {"this_calculation": ["The learned potential PET-OMAD, relaxation, and finite-displacement phonons in a supercell (256 atoms, 12 displacements): 19 s on 4 vCPUs (AMD EPYC).", "phonopy, phonon spectrum and thermal properties from given force constants (2 atoms): 2 s on 4 vCPUs (AMD EPYC).", "phonopy, phonon dispersion from given force constants (2 atoms): 2 s on 4 vCPUs (AMD EPYC).", "Together these used 92 vCPU-seconds."]}}